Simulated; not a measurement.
{"formula": "Y3ScTe6", "space_group": "R-3", "property": "spin–orbit splittings at the band edges", "method": {"name": "r²SCAN with spin–orbit coupling", "program": "dft", "known_error": "In our tests on 11 semiconductors with no atom heavier than tellurium, r²SCAN's split-off energies were typically 5% under the measured ones (in Carrier and Wei, arXiv:cond-mat/0403409), while its gaps are usually too narrow, and its spin splittings have had only one test against measurement (Sakano et al., arXiv:1205.3005)."}, "notes": ["The bands, and so the gap, were made self-consistent with spin–orbit coupling, with no atom moved.", "The crystal has an inversion, which with time reversal keeps every level twofold, so no band's spins are split.", "The remaining notes are on the crystal's structure and ground state.", "The gap in r²SCAN+rVV10 is typically 20 to 30% too narrow, by our tests.", "With spin–orbit coupling a gap in r²SCAN+rVV10 is usually too narrow, so it needn't be nearer the real one than the gap without."], "caution": "Some of these results are doubtful; see the notes after them.", "values": {"r²SCAN_gap_without_the_coupling_eV": 1.64, "r²SCAN_gap_with_the_coupling_eV": 1.41, "valence_top_at": "Γ", "conduction_bottom_at": "Γ", "valence_spin_splitting_meV": 0, "valence_spin_splitting_coefficient_α_eV_Å": 0, "conduction_spin_splitting_meV": 0, "conduction_spin_splitting_coefficient_α_eV_Å": 0}, "structure": {"cell": {"a": 12.541, "c": 15.215}, "sites": [["Y", "18f", 0.0574, 0.275, 0.2001], ["Sc", "3a", 0, 0, 0], ["Sc", "3b", 0, 0, 0.5], ["Te", "18f", 0.0136, 0.2007, 0.3939], ["Te", "18f", 0.0343, 0.1948, 0.8826]], "relaxed_in": "r²SCAN+rVV10", "starting_structure": "a calculated one from the Alexandria database"}, "ground_state": {"method": "r²SCAN+rVV10", "program": "dft", "energy_above_hull_meV_per_atom": 84, "magnetic_order": "none"}, "notes_on_the_results": {"notes": ["Without the coupling, the valence edge at Γ has three levels within 459 meV. With it, the second pair of levels there lies 252 meV lower than the first, and the third 785 meV lower. The closest fit to one threefold level has a split-off energy of 516 meV. That doesn't count as a value, since levels so far apart may be unrelated, and fit by chance.", "Without the coupling, the conduction edge isn't a threefold level that lies clear of the other bands, so it gets no split-off energy.", "The remaining notes are on the crystal's structure and ground state.", "The ground state's band edges weren't searched for again with spin–orbit coupling, so its gap with that may be too wide."]}, "run_times": {"this_property": ["r²SCAN single point (20 atoms, 3×3×3 k-mesh): 15 s on 4 vCPUs (AMD EPYC).", "r²SCAN single point (20 atoms, 54 k-points): 8 s on 16 vCPUs (AMD EPYC).", "r²SCAN single point with band energies, 5 runs (20 atoms, 3×3×3 k-mesh): from 10 s (bands at 19 k-points) to 22 s (bands at 39 k-points) on 16 vCPUs (AMD EPYC), summing to 67 s.", "r²SCAN+SOC single point with band energies (20 atoms, 3×3×3 k-mesh, with a search for the band edges over many further k-points): 24 s on 16 vCPUs (AMD EPYC).", "Together these used 27 vCPU-minutes."]}}